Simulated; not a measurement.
{"formula": "Y3Pt2AuZn3", "space_group": "P-62m", "property": "relaxed structure and formation energy", "method": {"name": "r²SCAN", "program": "dft", "known_error": "On alloys and other crystals with few anions or none in our tests, it missed measured formation enthalpies by 0.05 eV per atom and volumes by 1.5% on average. Its competing phases and elements may have used any of our builds. Put on one zero, their energies agreed within 0.13 meV per atom in nine of ten, but about one magnetic run in fifty ended in another state."}, "notes": ["A learned potential took the relaxation's first steps, and DFT finished it. No distortion of lower symmetry was looked for, except any that an order of spins or orbitals brings, so the crystal may be unstable against one.", "The values with spin–orbit coupling rest on a further run, with no atom moved. All the others leave it out.", "The hull is built from a list of measured and predicted phases of these elements, in the same method. Most of those were relaxed by a learned potential and then loosely by DFT, which in a few left the potential's cell as it was.", "In our tests the cohesive energies of 22 transition metals missed by 0.4 eV per atom on average, and a compound carries its elements' errors in proportion.", "The states at the Fermi level are averaged over about 0.1 eV.", "The formation energy is relative to hcp Y (ferromagnetic in r²SCAN, unlike the real metal; the moments lower that metal by about 40 meV per Y atom), fcc Pt, fcc Au and hcp Zn.", "Our list of phases has no other structure of this formula, so none was compared."], "structure": {"cell": {"a": 7.308, "c": 3.849}, "sites": [["Y", "3f", 0.4095, 0, 0], ["Pt", "2d", "1/3", "2/3", 0.5], ["Au", "1a", 0, 0, 0], ["Zn", "3g", 0.7432, 0, 0.5]], "relaxed_in": "r²SCAN", "before_relaxation": {"source": "a calculated one from the Open Quantum Materials Database", "space_group": "P-62m", "cell": {"a": 7.334, "c": 3.892}, "sites": [["Y", "3f", 0.412, 0, 0], ["Pt", "2d", "1/3", "2/3", 0.5], ["Au", "1a", 0, 0, 0], ["Zn", "3g", 0.7436, 0, 0.5]]}}, "values": {"formation_energy_eV_per_atom": -0.936, "energy_above_hull_meV_per_atom": 7, "cohesive_energy_eV_per_atom": 4.44, "band_gap_eV": 0.0, "states_at_fermi_level_per_eV_per_atom": 0.65, "unenhanced_sommerfeld_coefficient_mJ_per_K2_per_mol_of_atoms": 1.53, "density_g_per_cm3": 9.79, "volume_Å3_per_atom": 19.78, "magnetic_order": "none", "formation_energy_with_spin_orbit_eV_per_atom": -0.933, "band_gap_with_spin_orbit_eV": 0.0, "states_at_fermi_level_with_spin_orbit_per_eV_per_atom": 0.66, "dimensions_of_bonding": 3, "is_polar": false, "nearest_neighbours_Å": {"Au–Zn": 2.69, "Pt–Zn": 2.76, "Y–Pt": 2.93}, "neighbours": {"Y": "4 Pt at 2.93 Å, 1 Au at 2.99 Å and 6 Zn (2 at 3.11 and 4 at 3.25 Å)", "Pt": "3 Zn at 2.76 Å and 6 Y at 2.93 Å", "Au": "6 Zn at 2.69 Å and 3 Y at 2.99 Å", "Zn": "2 Au at 2.69 Å, 2 Pt at 2.76 Å, 6 Y (2 at 3.11 and 4 at 3.25 Å) and 2 Zn at 3.25 Å"}, "shortest_distances_of_other_pairs_Å": {"Y–Y": 3.83, "Pt–Pt": 3.85, "Au–Au": 3.85}, "lowest_mixture_of_other_formulas": [{"formula": "YPtZn", "space_group": "Pnma", "share_of_atoms": 0.667, "formation_energy_eV_per_atom": -1.04, "structure_is_by_analogy": true}, {"formula": "YAuZn", "space_group": "Pnma", "share_of_atoms": 0.333, "formation_energy_eV_per_atom": -0.749, "structure_is_by_analogy": true}], "energy_above_that_mixture_meV_per_atom": 7}, "notes_on_the_results": {"notes": ["No lower state came from starting with parallel or opposed spins."]}, "run_times": {"relaxation_and_ground_state": ["The learned potential PET-MAD, first guess at the structure, which DFT may not use (9 atoms): 12 s on 4 vCPUs (Intel Xeon).", "r²SCAN single point, 9 runs: from 11 s (9 atoms, 250 k-points, light settings) to 34 s (18 atoms, 5×5×5 k-mesh, spin-polarised, light settings) on 4 vCPUs (AMD EPYC), summing to 3.0 min.", "r²SCAN single point, 3 runs (18 atoms, spin-polarised, light settings): from 19 s (5×5×5 k-mesh) to 31 s (180 k-points) on 16 vCPUs (AMD EPYC), summing to 75 s.", "r²SCAN relaxation (9 atoms, 250 k-points, 8 steps): 38 s on 4 vCPUs (AMD EPYC).", "r²SCAN relaxation (9 atoms, 637 k-points, 5 steps): 15 s on 16 vCPUs (AMD EPYC).", "r²SCAN single point with band energies (9 atoms, 360 k-points, bands at 128 k-points): 13 s on 16 vCPUs (AMD EPYC).", "r²SCAN single point with density of states (9 atoms, 128 k-points, 1,024-point k-mesh for the density of states): 23 s on 4 vCPUs (AMD EPYC).", "r²SCAN+SOC single point with density of states (9 atoms, 128 k-points, 1,024-point k-mesh for the density of states): 23 s on 16 vCPUs (AMD EPYC).", "Together these used 51 vCPU-minutes."]}}